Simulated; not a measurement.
{"formula": "Rb3As2Cl9", "space_group": "P-3m1", "property": "relaxed structure and formation energy", "method": {"name": "r²SCAN+rVV10", "program": "dft"}, "notes": ["A learned potential took the relaxation's first steps, and DFT finished it. No distortion of lower symmetry was looked for, except any that an order of spins or orbitals brings, so the crystal may be unstable against one.", "The hull is built from a list of measured and predicted phases of these elements, in the same method. Most of those were relaxed by a learned potential and then loosely by DFT, which in a few left the potential's cell as it was.", "A label such as Rb1 counts that element's sites, in the structure's order.", "The formation energy is relative to bcc Rb, grey As and Cl₂ molecules.", "Our list of phases has no other structure of this formula, so none was compared.", "The gap of a halide in r²SCAN+rVV10 is typically 25 to 35% too narrow, by our tests."], "structure": {"cell": {"a": 7.143, "c": 8.752}, "sites": [["Rb", "1a", 0, 0, 0], ["Rb", "2d", "1/3", "2/3", 0.3229], ["As", "2d", "1/3", "2/3", 0.8086], ["Cl", "3e", 0.5, 0, 0], ["Cl", "6i", 0.1742, 0.8258, 0.6645]], "relaxed_in": "r²SCAN+rVV10", "before_relaxation": {"source": "a calculated one, made by putting other elements into a structure from the Materials Project or the Crystallography Open Database and relaxing it with the learned potential PET-OMat", "space_group": "P-3m1", "cell": {"a": 7.416, "c": 9.038}, "sites": [["Rb", "1a", 0, 0, 0], ["Rb", "2d", "1/3", "2/3", 0.3158], ["As", "2d", "1/3", "2/3", 0.8147], ["Cl", "3e", 0.5, 0, 0], ["Cl", "6i", 0.1796, 0.8204, 0.6724]]}}, "values": {"formation_energy_eV_per_atom": -1.555, "energy_above_hull_meV_per_atom": 0, "cohesive_energy_eV_per_atom": 3.01, "band_gap_eV": 2.52, "gap_is_direct": true, "least_direct_gap_eV": 2.52, "density_g_per_cm3": 3.11, "volume_Å3_per_atom": 27.62, "magnetic_order": "none", "dimensions_of_bonding": 3, "is_polar": false, "nearest_neighbours_Å": {"As–Cl": 2.34, "Rb–Cl": 3.5}, "neighbours": {"Rb1": "12 Cl (6 at 3.57 and 6 at 3.64 Å) [RbCl₁₂ cuboctahedron]", "Rb2": "12 Cl (3 at 3.50, 6 at 3.57 and 3 at 3.58 Å) [RbCl₁₂ cuboctahedron]", "As": "6 Cl (3 at 2.34 and 3 at 2.66 Å)", "Cl1": "2 As at 2.66 Å (180° apart) and 4 Rb (2 at 3.50 and 2 at 3.57 Å)", "Cl2": "1 As at 2.34 Å and 4 Rb (2 at 3.57, 1 at 3.58 and 1 at 3.64 Å)"}, "lowest_mixture_of_other_formulas": [{"formula": "Rb2AsCl5", "space_group": "I4mm", "share_of_atoms": 0.857, "formation_energy_eV_per_atom": -1.623, "structure_is_from": "OQMD"}, {"formula": "AsCl3", "space_group": "P2_12_12_1", "share_of_atoms": 0.143, "formation_energy_eV_per_atom": -0.905, "structure_is_from": "the Materials Project"}], "energy_above_that_mixture_meV_per_atom": -35}, "notes_on_the_results": {"notes": ["Through its 6 Cl, As shares corners with 3 As (As–Cl–As 180°). That count leaves out Rb.", "The relaxed crystal is itself among the listed phases, one from OQMD.", "No moments survive from a start with parallel spins.", "The band gap is direct, at Γ."], "on_the_method": {"known_error": "On compounds with a large volume per atom in our tests, it missed measured formation enthalpies by 0.06 eV per atom and volumes by 1.7% on average. Its competing phases and elements may have used any of our builds. Put on one zero, their energies agreed within 0.13 meV per atom in nine of ten, but about one magnetic run in fifty ended in another state."}}, "run_times": {"relaxation_and_ground_state": ["The learned potential PET-MAD, first guess at the structure, which DFT may not use (14 atoms): 13 s on 4 vCPUs (AMD EPYC).", "r²SCAN+rVV10 single point, 2 runs (14 atoms): 9 s (135 k-points) and 13 s (36 k-points, spin-polarised) on 4 vCPUs.", "r²SCAN+rVV10 relaxation (14 atoms, 36 k-points, 7 steps): 10 s on 16 vCPUs (AMD EPYC).", "r²SCAN+rVV10 single point with band energies (14 atoms, 36 k-points, bands at 24 k-points): 4 s on 16 vCPUs (AMD EPYC).", "r²SCAN+rVV10 single point with band energies, 2 runs (14 atoms, 36 k-points): 9 s (bands at 11 k-points) and 10 s (bands at 14 k-points) on 4 vCPUs.", "Together these used 7.3 vCPU-minutes."]}}